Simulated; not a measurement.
{"formula": "NaUO2(BO3)", "space_group": "Pbcm", "property": "orbital make-up of the electronic states", "method": {"name": "r²SCAN, with Löwdin's projections of the states", "program": "our DFT code", "known_error": "In our tests on 61 crystals, our DFT code and VASP agreed within 0.05 eV on a centre and 1 point on a share nine times in ten, but another choice of orbitals often changes a share by 10 to 60% of itself, and typically moves a centre by 0.1 eV, or by 0.3 for an early metal's d and 0.7 for a metal's p."}, "notes": ["Our DFT code projects the states on free atoms' orbitals, made orthogonal by Löwdin's method, and our own script averages over energy, so counts and shares are approximate.", "A shell's centre is the mean energy of the middle 80% of its filled states, over all its element's atoms, and its marks are the means around their 10% and 90% points. Its count includes its share of the bonds, so a formally empty shell has one too.", "What a shell has below the lowest energy that is counted, as in the 2s bands of N, O and F, is left out, so its count can be short.", "Energies are from the valence-band top, and states are counted down to −12 eV. A shell may have gaps between its marks, so its centre is a mean and needn't be a level. Weight in a distant band can pull a mark far out, and the centre too.", "In reality the 5f states of U are much changed by spin–orbit coupling and by correlation, which are left out, so their figures are only a rough guide.", "The shares of the highest filled and the lowest empty state are means over any states that are degenerate with them. Those within 0.3 eV can differ, since a flatter band nearby can outweigh that state.", "The rest of the states lies in shells that aren't named, such as most elements' outer s, or in no orbital, as between the atoms. Most metals' empty p shells aren't projected on, so their neighbours' counts and shares take in part of that weight.", "The d shell of U is wide enough to take in part of the neighbours' states, so its weight in the filled states can be too high.", "The remaining notes are on the crystal's structure and ground state.", "Where empty 5f levels set the gap, that in r²SCAN can be far narrower than a hybrid functional's, and we haven't tested it against measurement.", "With spin–orbit coupling a gap in r²SCAN is usually too narrow, so it needn't be nearer the real one than the gap without."], "values": {"filled_shells": {"U 6d": {"electrons_per_atom": 1.7, "centre_eV": -3.47, "lower_mark_eV": -5.4, "upper_mark_eV": -2.0}, "U 5f": {"electrons_per_atom": 2.5, "centre_eV": -1.84, "lower_mark_eV": -3.6, "upper_mark_eV": -0.5}, "B 2p": {"electrons_per_atom": 1.0, "centre_eV": -4.31, "lower_mark_eV": -5.2, "upper_mark_eV": -2.3}, "O 2p": {"electrons_per_atom": 4.6, "centre_eV": -2.52, "lower_mark_eV": -5.1, "upper_mark_eV": -0.7}}, "shares_within_0.3_eV_of_the_valence_band_top_percent": {"O 2p": 92, "U 5f": 3, "the rest": 4}, "shares_within_0.3_eV_of_the_conduction_band_bottom_percent": {"U 5f": 96, "O 2p": 3, "the rest": 1}, "shares_of_the_highest_filled_state_percent": {"O 2p": 95, "U 5f": 1, "the rest": 4}, "shares_of_the_lowest_empty_state_percent": {"U 5f": 99}}, "structure": {"cell": {"a": 5.819, "b": 10.651, "c": 6.869}, "sites": [["Na", "4c", 0.1064, 0.25, 0], ["U", "4d", 0.4, 0.5662, 0.25], ["B", "4d", 0.2964, 0.8513, 0.25], ["O", "4d", 0.16, 0.4576, 0.25], ["O", "4d", 0.1773, 0.741, 0.25], ["O", "4d", 0.3525, 0.1724, 0.25], ["O", "8e", 0.3666, 0.5887, 0.5826]], "relaxed_in": "r²SCAN", "starting_structure": "a measured one from the Crystallography Open Database"}, "ground_state": {"method": "r²SCAN", "program": "our DFT code", "energy_above_hull_meV_per_atom": 0, "magnetic_order": "none"}, "run_times": {"this_property": ["Our DFT code, r²SCAN single point with density of states (32 atoms, 60 k-points, 480-point k-mesh for the density of states): 65 s on 16 vCPUs (AMD EPYC)."]}}